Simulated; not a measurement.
{"formula": "Bi2Ge2Se5", "space_group": "P-3m1", "property": "band gap", "method": {"name": "HSE06, without phonons or spin–orbit coupling, but for the values that name the coupling", "program": "dft", "known_error": "In our tests on 56 compounds of Tl, Pb or Bi, HSE06 without spin–orbit coupling missed the measured gap by 0.5 eV on average, and was usually too wide."}, "notes": ["The change that spin–orbit coupling makes to the gap is from HSE06 made self-consistent with it.", "The gap with the coupling is the one to compare with measurement.", "In our tests on 16 gaps under 4 eV, HSE06 with the coupling was 0.2 eV narrower than measured on average, and it can be 1 eV narrower in an ionic crystal.", "The remaining notes are on the crystal's structure and ground state.", "The ground state's two gaps alone don't show whether spin–orbit coupling has inverted the bands."], "caution": "Some of these results are doubtful; see the notes after them.", "values": {"band_gap_eV": 0.79, "gap_type": "direct", "valence_top_at": "Γ", "conduction_bottom_at": "Γ", "least_direct_gap_eV": 0.79, "band_gap_with_spin_orbit_eV": 0.38, "least_direct_gap_with_spin_orbit_eV": 0.38}, "structure": {"cell": {"a": 4.06, "c": 16.318}, "sites": [["Bi", "2c", 0, 0, 0.3151], ["Ge", "2d", "1/3", "2/3", 0.0974], ["Se", "1a", 0, 0, 0], ["Se", "2d", "1/3", "2/3", 0.4128], ["Se", "2d", "1/3", "2/3", 0.8072]], "relaxed_in": "r²SCAN+rVV10", "starting_structure": "a calculated one, made by putting other elements into a structure from the Materials Project or the Crystallography Open Database and relaxing it with the learned potential PET-OMat"}, "ground_state": {"method": "r²SCAN+rVV10", "program": "dft", "energy_above_hull_meV_per_atom": 41, "band_gap_eV": 0.6, "band_gap_with_spin_orbit_eV": 0.24, "magnetic_order": "none"}, "notes_on_the_results": {"notes": ["In so narrow a gap the coupling may have inverted the bands, which this calculation doesn't check."]}, "run_times": {"this_property": ["HSE06 single point with band energies, 3 runs (9 atoms): from 50 s (36 k-points, bands at 5 k-points) to 78 s (98 k-points, bands at 5 k-points) on 16 vCPUs (AMD EPYC), summing to 3.4 min.", "HSE06+SOC single point (9 atoms, 72 k-points): 6.6 min on 16 vCPUs (AMD EPYC).", "HSE06+SOC single point with band energies, 2 runs (9 atoms, 72 k-points, bands at 4 k-points): 4.3 to 5.0 min each on 32 vCPUs (AMD EPYC).", "Together these used 7.6 vCPU-hours."]}}